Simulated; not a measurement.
{"formula": "C11H11BrO2", "space_group": "P-1", "property": "spin–orbit splittings at the band edges", "method": {"name": "r²SCAN with spin–orbit coupling", "program": "dft", "known_error": "In our tests on 11 semiconductors with no atom heavier than tellurium, r²SCAN's split-off energies were typically 5% under the measured ones (in Carrier and Wei, arXiv:cond-mat/0403409), while its gaps are usually too narrow, and its spin splittings have had only one test against measurement (Sakano et al., arXiv:1205.3005)."}, "notes": ["The bands, and so the gap, were made self-consistent with spin–orbit coupling, with no atom moved.", "The crystal has an inversion, which with time reversal keeps every level twofold, so no band's spins are split.", "Coordinates of k are in the reciprocal axes of the conventional cell.", "The remaining notes are on the crystal's structure and ground state.", "In a crystal of molecules, the gap in r²SCAN+rVV10 was typically 35 to 45% narrower than by G₀W₀ in our tests."], "values": {"r²SCAN_gap_without_the_coupling_eV": 2.88, "r²SCAN_gap_with_the_coupling_eV": 2.88, "valence_top_at": "near k = (0.44, 0.29, −0.04)", "conduction_bottom_at": "Γ", "valence_spin_splitting_meV": 0, "valence_spin_splitting_coefficient_α_eV_Å": 0, "conduction_spin_splitting_meV": 0, "conduction_spin_splitting_coefficient_α_eV_Å": 0}, "structure": {"cell": {"a": 6.031, "b": 7.484, "c": 11.771, "alpha": 80.08, "beta": 89.45, "gamma": 70.8}, "sites": [["C", "2i", 0.0146, 0.075, 0.162], ["C", "2i", 0.1688, 0.8677, 0.3382], ["C", "2i", 0.1871, 0.8521, 0.9211], ["C", "2i", 0.1968, 0.7119, 0.0109], ["C", "2i", 0.2625, 0.3901, 0.7978], ["C", "2i", 0.2774, 0.545, 0.7173], ["C", "2i", 0.3683, 0.4714, 0.183], ["C", "2i", 0.3808, 0.6271, 0.1017], ["C", "2i", 0.4296, 0.3057, 0.8883], ["C", "2i", 0.4613, 0.6164, 0.7272], ["C", "2i", 0.4736, 0.7869, 0.6459], ["H", "2i", 0.0512, 0.6557, 0.0171], ["H", "2i", 0.1311, 0.7497, 0.3932], ["H", "2i", 0.1689, 0.9789, 0.3876], ["H", "2i", 0.1209, 0.3337, 0.7889], ["H", "2i", 0.1444, 0.6114, 0.6473], ["H", "2i", 0.2277, 0.4136, 0.1742], ["H", "2i", 0.326, 0.9142, 0.9049], ["H", "2i", 0.3385, 0.8161, 0.3006], ["H", "2i", 0.3081, 0.8715, 0.5988], ["H", "2i", 0.4139, 0.187, 0.9514], ["H", "2i", 0.4534, 0.1232, 0.3138], ["O", "2i", 0.0171, 0.0551, 0.7504], ["O", "2i", 0.1906, 0.1214, 0.1561], ["Br", "2i", 0.3063, 0.2924, 0.4789]], "relaxed_in": "r²SCAN+rVV10", "starting_structure": "a measured one from the Crystallography Open Database"}, "ground_state": {"method": "r²SCAN+rVV10", "program": "dft", "energy_above_hull_meV_per_atom": 194, "magnetic_order": "none"}, "notes_on_the_results": {"notes": ["Without the coupling, neither edge is a threefold level that lies clear of the other bands, so no split-off energy is given.", "The remaining notes are on the crystal's structure and ground state.", "Its volume ends 8% smaller than in the measured structure from which it began. The calculation leaves out thermal and zero-point expansion."]}, "run_times": {"this_property": ["r²SCAN single point, 2 runs (50 atoms): 9 s (24 k-points) and 22 s (90 k-points) on 16 vCPUs (Intel Xeon).", "r²SCAN single point with band energies, 2 runs (50 atoms, 24 k-points): 15 s (bands at 22 k-points) and 47 s (bands at 87 k-points) on 16 vCPUs (Intel Xeon).", "r²SCAN+SOC single point with band energies (50 atoms, 24 k-points, with a search for the band edges over many further k-points): 30 s on 16 vCPUs (Intel Xeon).", "Together these used 33 vCPU-minutes."]}}